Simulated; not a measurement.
{"formula": "Cs2ZnSn3Se8", "space_group": "P2_12_12_1", "property": "the gap, split-off energies, and Rashba and valley splittings of an insulator", "method": {"name": "a study of the band edges with spin–orbit coupling, starting from the crystal as relaxed in r²SCAN+rVV10", "program": "dft", "settings": {"functional": "r2SCAN"}, "run_in": "r²SCAN with spin–orbit coupling", "as_run": ["The DFT code calculated the crystal again in r²SCAN with spin–orbit coupling, self-consistently and with no atom moved."], "in_general": "The DFT code finds the band edges self-consistently with spin–orbit coupling, on the ground state's structure. A Rashba or other linear coefficient is half the slope at which the spins' branches part, from where time reversal joins them. In r²SCAN, split-off energies lie typically 5% under the measurements in Carrier and Wei (arXiv:cond-mat/0403409). One giant Rashba splitting matches Sakano's photoemission (arXiv:1205.3005). The gaps are too narrow. The DFT code gives the levels and spins. Our own scripts take their differences and slopes, and take the crystal field out of a split-off energy by Hopfield's model."}, "notes": ["The DFT code calculated the crystal again in r²SCAN with spin–orbit coupling, self-consistently and with no atom moved."], "values": {"band_gap_with_spin–orbit_coupling_in_r²SCAN_in_eV": 1.46, "split-off_energy_of_the_valence_edge_in_r²SCAN_in_eV": null, "spin_splitting_at_the_valence_edge_in_r²SCAN_in_meV": 31, "linear_coefficient_of_the_valence_edge's_spin_splitting_in_r²SCAN_in_eV_Å": 0.26, "share_of_Rashba's_pattern_in_the_valence_edge's_spins_in_r²SCAN_in_%": 0, "share_of_the_valence_edge's_spins_on_one_axis_in_r²SCAN_in_%": 100, "overall_share_of_the_valence_edge's_spins_on_one_axis_in_r²SCAN_in_%": 99, "split-off_energy_of_the_conduction_edge_in_r²SCAN_in_eV": null, "spin_splitting_at_the_conduction_edge_in_r²SCAN_in_meV": 0, "linear_coefficient_of_the_conduction_edge's_spin_splitting_in_r²SCAN_in_eV_Å": 0.02, "share_of_Rashba's_pattern_in_the_conduction_edge's_spins_in_r²SCAN_in_%": 0, "share_of_the_conduction_edge's_spins_on_one_axis_in_r²SCAN_in_%": null, "overall_share_of_the_conduction_edge's_spins_on_one_axis_in_r²SCAN_in_%": null, "valley_splitting_of_the_valence_edge_in_r²SCAN_in_meV": 0}, "structure": {"cell": {"a": 7.833, "b": 12.569, "c": 18.417}, "sites": [["Cs", "4a", 0.2215, 0.1821, 0.1565], ["Cs", "4a", 0.2492, 0.1228, 0.5523], ["Zn", "4a", 0.0129, 1.0004, 0.3454], ["Sn", "4a", 0.002, 0.4875, 0.651], ["Sn", "4a", 0.224, 0.429, 0.9853], ["Sn", "4a", 0.2419, 0.4444, 0.3201], ["Se", "4a", 0.0085, 0.121, 0.9564], ["Se", "4a", 0.012, 0.1213, 0.7421], ["Se", "4a", 0.0341, 0.8904, 0.2342], ["Se", "4a", 0.0405, 0.8777, 0.4496], ["Se", "4a", 0.232, 0.622, 0.1564], ["Se", "4a", 0.2292, 0.3577, 0.8545], ["Se", "4a", 0.2397, 0.6273, 0.9516], ["Se", "4a", 0.2469, 0.1319, 0.3507]], "relaxed_in": "r²SCAN+rVV10", "starting_structure": "a measured one from the Crystallography Open Database"}, "notes_on_the_results": {"notes": ["Band gap with the coupling: 1.46 eV, indirect, from a point near k = (0.08, 0, 0) to Γ, against 1.54 eV without it. At the conduction edge's k-point the direct gap is only 8.9 meV wider. Here k is in the reciprocal axes of the conventional cell.", "Without the coupling, neither edge is a threefold level that lies clear of the other bands, so no split-off energy is given.", "Spins at the valence edge: the band's two branches lie 31 meV apart. The edge lies 0.067 Å⁻¹ from Γ, where time reversal makes them meet, and 8.9 meV higher than the band there. Near Γ they part by 2αk, with a linear coefficient α of 0.26 eV Å along [1 0 0] and next to nothing across it. The spins keep mostly to one axis, along [1 0 0]. Their component along it makes up 100% of their squared length, with each direction of k weighted by its splitting squared. Rashba's pattern makes up 0% of the spins' squared length, with the same weights.", "Spins at the conduction edge: the band's two branches lie within 1 meV of each other. Near Γ they have no splitting that is linear in k, or one with a coefficient under 0.05 eV Å. The fit gives about 0.016, which is too small for this tool to resolve."]}, "run_times": {"this_calculation": ["r²SCAN single point, 2 runs (56 atoms): 26 s (6 k-points) and 66 s (24 k-points) on 16 vCPUs (AMD EPYC).", "r²SCAN single point with band energies, 3 runs (56 atoms, 6 k-points): from 48 s (bands at 4 k-points) to 1.8 min (bands at 27 k-points) on 16 vCPUs (AMD EPYC), summing to 3.5 min.", "r²SCAN+SOC single point with band energies (56 atoms, 6 k-points, with a search for the band edges over many further k-points): 35 min on 16 vCPUs (Intel Xeon).", "Together these used 11 vCPU-hours."]}}